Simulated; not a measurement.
{"formula": "NaSrCeBr6", "space_group": "P-31c", "property": "relaxed structure and formation energy", "method": {"name": "r²SCAN+U (U = 1 eV on Ce)", "program": "dft", "known_error": "On oxides and halides of Ce and uranium in our tests, it missed measured formation enthalpies by 0.04 eV per atom on average."}, "notes": ["A learned potential took the relaxation's first steps, and DFT finished it. No distortion of lower symmetry was looked for, except any that an order of spins or orbitals brings, so the crystal may be unstable against one.", "The hull is built from a list of measured and predicted phases of these elements, in the same method. Most of those were relaxed by a learned potential and then loosely by DFT, which in a few left the potential's cell as it was.", "The energies of the metals with a U, and of O₂, F₂ and Cl₂, each have a shift that is fitted to measured formation enthalpies.", "Our list of phases has no other structure of this formula, so none was compared.", "The electrons with a U may settle in several states, and this is the lowest that a search found in this cell. The moment on Ce is the spin alone, without the orbital moment, which opposes the spin and is usually larger.", "In our tests on UO₂, CeO₂ and CeF₃, the gap in r²SCAN+U was about 1 to 3 eV too narrow (against the measured gaps in Chen and Kaltsoyannis, J. Phys. Chem. C 126, 11426, 2022; Lukens et al., Chemical Science, 2023; and Itoh et al., Journal of Luminescence, 2009).", "r²SCAN+U can choose the wrong magnetic order, or give one to a crystal that really has none."], "caution": "Some of these results are doubtful; see the notes after them.", "values": {"formation_energy_eV_per_atom": -2.18, "energy_above_hull_meV_per_atom": 27, "band_gap_eV": 2.14, "gap_is_direct": true, "least_direct_gap_eV": 2.14, "density_g_per_cm3": 3.79, "volume_Å3_per_atom": 35.53, "magnetic_order": "ferromagnetic", "kind_of_order_is_decided_in_this_method": false, "net_moment_μB_per_formula_unit": 1.0, "dimensions_of_bonding": 3, "is_polar": false, "nearest_neighbours_Å": {"Ce–Br": 2.92, "Na–Br": 2.96, "Sr–Br": 3.07}, "neighbours": {"Na": "6 Br at 2.96 Å [NaBr₆ octahedron, angles 86 to 92°]", "Sr": "6 Br at 3.07 Å [SrBr₆ octahedron]", "Ce": "6 Br at 2.92 Å [CeBr₆ octahedron]", "Br": "1 Ce at 2.92 Å, 1 Na at 2.96 Å and 1 Sr at 3.07 Å"}, "lowest_mixture_of_other_formulas": [{"formula": "CeBr3", "space_group": "P6_3/m", "share_of_atoms": 0.444, "formation_energy_eV_per_atom": -2.246, "structure_is_from": "the Materials Project"}, {"formula": "SrBr2", "space_group": "Pnma", "share_of_atoms": 0.333, "formation_energy_eV_per_atom": -2.42, "structure_is_from": "the Materials Project"}, {"formula": "NaBr", "space_group": "Fm-3m", "share_of_atoms": 0.222, "formation_energy_eV_per_atom": -1.807, "structure_is_from": "the Materials Project"}], "energy_above_that_mixture_meV_per_atom": 27}, "structure": {"cell": {"a": 7.427, "c": 13.388}, "sites": [["Na", "2c", "1/3", "2/3", 0.25], ["Sr", "2b", 0, 0, 0], ["Ce", "2d", "2/3", "1/3", 0.25], ["Br", "12i", 0.0033, 0.3461, 0.627]], "relaxed_in": "r²SCAN+U (U = 1 eV on Ce)", "before_relaxation": {"source": "a calculated one from the Alexandria database", "space_group": "P-31c", "cell": {"a": 7.497, "c": 13.503}, "sites": [["Na", "2c", "1/3", "2/3", 0.25], ["Sr", "2b", 0, 0, 0], ["Ce", "2d", "2/3", "1/3", 0.25], ["Br", "12i", 0.0077, 0.3471, 0.6277]]}}, "notes_on_the_results": {"notes": ["Through its 6 Br, Na shares edges with 3 Ce, and corners with 6 Sr. Through its 6 Br, Sr shares corners with 6 Na and 6 Ce. Through its 6 Br, Ce shares edges with 3 Na, and corners with 6 Sr.", "The formation energy is relative to bcc Na, fcc Sr (ferromagnetic in r²SCAN, unlike the real metal; the moments lower that metal by about 8 meV per Sr atom), Ce's fitted energy and solid Br₂.", "The magnetic order is undecided, since the lowest states are too close to rank with confidence. The spins lie 7.4 Å or more apart and hardly couple, so they would be paramagnetic at all but the lowest temperatures.", "Occupations of the f shells' natural orbitals, out of 1 for each spin, with U = 1 eV on Ce: Ce, majority 1.00, 0.04, 0.03 × 2, 0.01 × 3 and minority 0.02 × 3, 0.01 × 3, 0.00.", "The band gap is direct, at M. Both edges of the gap belong to the majority spin."]}, "run_times": {"relaxation_and_ground_state": ["The learned potential PET-MAD, first guess at the structure, which DFT may not use (18 atoms): 11 s on 4 vCPUs (Intel Xeon).", "r²SCAN+U single point, 8 runs (18 atoms): from 45 s (12 k-points, spin-polarised, light settings) to 1.8 min (18 k-points, spin-polarised) on 4 vCPUs (Intel Xeon), summing to 8.1 min.", "r²SCAN+U single point, 4 runs (36 atoms, spin-polarised, light settings): from 34 s (9 k-points) to 1.8 min (16 k-points) on 16 vCPUs (Intel Xeon), summing to 4.3 min.", "r²SCAN+U search for the lowest filling of the orbitals, 2 runs (18 atoms, 2×2×2 k-mesh, spin-polarised, light settings): 38 to 48 s each on 4 vCPUs (Intel Xeon).", "r²SCAN+U relaxation, 3 runs (18 atoms, spin-polarised): from 77 s (75 k-points, 2 steps) to 90 s (18 k-points, 6 steps) on 16 vCPUs (Intel Xeon), summing to 4.1 min.", "r²SCAN+U single point with band energies, 2 runs (18 atoms, 75 k-points, spin-polarised): 53 s (bands at 29 k-points) and 57 s (bands at 6 k-points) on 16 vCPUs (Intel Xeon).", "Together these used 3.4 vCPU-hours."]}}